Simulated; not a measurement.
{"material": "amorphous Si₆₁Ti₃₀Nb₉ oxide", "nominal_atomic_percent": {"Nb": 2.96, "O": 67.16, "Si": 20.03, "Ti": 9.85}, "how_its_cells_were_made": "The learned potential PET-MAD-S 1.6 cooled 6 melts of about 98 atoms (starting temperature 3800 to 4400 K) at 83 to 97 K/ps, with its pressure corrected to DFT's, to 45% of their starting temperature, and then to 300 K in a few ps. VASP, in r²SCAN+rVV10 without spin, then relaxed each glass's atoms and volume at 0 K. Springs kept the hot anions from pairing. So fast a quench leaves more disorder than a real glass has, and the composition may really crystallise or unmix.", "cell": "Number 5 of 6. One cell's values scatter about the glass's.", "atoms_in_the_cell": {"Nb": 2, "O": 65, "Si": 20, "Ti": 10}, "structure": {"method": "A learned potential's quench, last relaxed in r²SCAN+rVV10 by our DFT code.", "cubic_cell_side_angstrom": 11.153, "positions_angstrom": {"Nb": [[1.99, 10.65, 10.66], [3.88, 8.46, 3.31]], "O": [[8.63, 7.35, 4.07], [6.7, 3.05, 6.96], [9.67, 1.21, 10.88], [2.08, 5.67, 8.09], [9.33, 5.81, 1.7], [2.68, 8.28, 7.25], [7.88, 2.26, 9.33], [9.71, 5.16, 4.53], [2.28, 6.96, 10.88], [5.32, 1.34, 2.36], [6.01, 9.18, 8.34], [3.28, 3.47, 9.92], [10.83, 7.15, 6.09], [5.47, 3.78, 1.76], [7.16, 0.25, 3.87], [0.48, 7.82, 8.67], [4.3, 1.82, 5.7], [1.27, 2.43, 0.75], [2.39, 7.22, 2.75], [7.64, 2.8, 4.59], [5.04, 1.92, 10.96], [9.17, 7.15, 8.06], [8.8, 0.65, 5.83], [10.21, 9.43, 7.11], [7.12, 5.4, 3.2], [2.74, 9.13, 4.74], [3.94, 8.75, 1.38], [8.43, 6.21, 10.42], [9.96, 9.96, 4.11], [7.99, 8.17, 1.47], [4.96, 10.07, 3.46], [2.48, 3.73, 6.33], [2.74, 0.1, 1.13], [5.8, 3.8, 9.25], [2.64, 2.34, 3.53], [2.03, 0.99, 9.55], [4.22, 7.18, 9.28], [7.43, 5.25, 5.69], [0.9, 3.38, 8.63], [5.94, 8.17, 10.68], [6.67, 6.66, 8.53], [4.75, 6.15, 1.23], [9.63, 10.53, 1.62], [0.03, 4.63, 6.63], [3.43, 4.87, 3.56], [7.56, 9.24, 6.11], [8.25, 4.64, 8.36], [1.14, 5.68, 4.53], [3.34, 10.82, 6.87], [0.13, 10.29, 10.76], [11.04, 7.87, 1.7], [4.93, 8.89, 6.03], [5.32, 4.04, 4.76], [9.46, 1.35, 3.4], [1.27, 5.13, 1.94], [8.6, 9.95, 10.47], [2.8, 9.29, 9.87], [0.62, 0.39, 2.82], [6.56, 10.5, 1.39], [9.23, 3.76, 11.1], [4.98, 7.1, 3.71], [7.4, 2.14, 0.83], [4.48, 1.63, 8.37], [10.98, 5.7, 10.83], [5.93, 0.09, 6.79]], "Si": [[2.08, 5.7, 3.23], [8.2, 5.81, 4.36], [8.17, 6.18, 8.81], [5.98, 11.09, 2.8], [9.47, 5.33, 0.15], [3.36, 9.31, 6.23], [5.69, 7.8, 9.09], [4.67, 2.69, 9.59], [1.42, 4.34, 7.42], [10.96, 5.67, 5.42], [7.18, 3.44, 8.45], [8.23, 1.32, 4.45], [10.51, 7.87, 7.51], [4.49, 0.84, 6.96], [9.8, 10.78, 0.03], [6.73, 3.78, 5.52], [10.23, 11.13, 3.01], [6.15, 9.64, 6.78], [8.52, 2.35, 10.83], [5.82, 2.33, 1.18]], "Ti": [[7.25, 9.26, 0.33], [3.51, 3.24, 4.89], [1.68, 2.7, 10.1], [9.16, 10.03, 5.78], [5.32, 5.25, 2.86], [9.38, 7.49, 2.37], [1.91, 1.44, 2.14], [4.1, 7.4, 0.21], [2.26, 7.36, 8.75], [0.9, 6.56, 0.88]]}}, "density": {"method": "The volume that VASP's r²SCAN+rVV10 gave after the learned potential's quench.", "known_error": "It was 4% from the measured density (root mean square) in 45 oxide glasses and dense films.", "g_per_cm3": 2.71}, "thermal_conductivity": {"method": "Calculated by the harmonic theory of Allen and Feldman, in r²SCAN+rVV10 without spin, by our plane-wave PAW DFT code. That relaxed the cell's atoms again at its volume, to 0.003 eV/Å, and found its force constants by perturbation theory, at 500 eV and Γ. They were interpolated to 4×4×4 wavevectors, with the long-ranged forces of the Born charges. A mode's diffusivity sums its couplings to the others by the heat flux, and we gave that sum's delta function a Gaussian's standard deviation of 1.4 meV, which is four spacings of the lower half of the modes. The modes have Bose–Einstein statistics, and the structure is frozen at every temperature. Anharmonicity, the long free paths of sound waves, any electrons' heat and a film's interfaces are left out.", "known_error": "It usually reads low, and it failed its check on films. For about 55 bulk oxide glasses at room temperature, it gave a median 0.8 of the measured value, and 0.65 to 1.1 for eight in ten. About a quarter of those were measured as diffusivities, which we multiplied by our own heat capacities. For 19 oxide and nitride films the median was 0.8 too, but that range was 0.5 to 1.6, and it predicted the changes between one laboratory's films no better than assuming none. In–Zn and In–Ga–Zn oxides read 0.45 to 0.75, and no oxide of Hf or Zr could be checked. Other temperatures are nearly unchecked, and the cold values can be much lower still, as Si₃N₄'s was at 100 K.", "at_300_k_w_per_m_k": 0.826, "along_x_y_and_z_at_300_k_w_per_m_k": [0.815, 0.825, 0.839], "by_temperature_w_per_m_k": {"100 K": 0.439, "150 K": 0.591, "200 K": 0.694, "250 K": 0.769, "300 K": 0.826, "400 K": 0.906, "500 K": 0.956, "600 K": 0.988}}, "dielectric_response": {"method": "Perturbation theory in r²SCAN+rVV10 by our DFT code, on a shifted 2×2×2 mesh, with the ions' part from the harmonic modes at Γ. One soft mode can dominate that part in a cell.", "known_error": "These weren't themselves checked against measurements. In 356 oxide cells both constants were a median 2% above those of a method in VASP, whose static constant erred by about 25% against measured oxides. That one was 1.6 to 1.8 times too high for five of nine films with much La or Zr, and only 0.4 to 0.6 of the four highest measured constants, those of Nb₂O₅, SrTa₂O₆, LaLuO₃ and a bismuth borate.", "electronic_dielectric_constant": 2.89, "static_dielectric_constant": 6.83, "mean_born_charges_e": {"Nb": 4.64, "O": -1.9, "Si": 3.56, "Ti": 4.29}}, "run_times": ["r²SCAN+rVV10 relaxation, perturbation theory with a field and Allen–Feldman sums in our DFT code (97 atoms): 446 s on 16 vCPUs (AMD EPYC)."]}